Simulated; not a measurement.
{"formula": "RbCdAuS2", "space_group": "Pcca", "property": "Mössbauer parameters", "of": {"nucleus": "197Au"}, "method": {"name": "r²SCAN+rVV10", "program": "dft", "known_error": "Those of linear gold(I) were 11 to 38% too small, and those of square-planar gold(III) up to 1.9 mm/s off, most of all where the measured one is near zero."}, "notes": ["Spin–orbit coupling is left out, which can move the gradients at and beside Au. In our tests it moved some heavy elements' by next to nothing, and Bi's in Bi₂Se₃ by over half.", "The line was fitted to shifts from −1.47 to +2.45 mm/s, so one outside that range may be further off.", "The remaining notes are on the crystal's structure and ground state.", "The gap in r²SCAN+rVV10 is typically 20 to 30% too narrow, by our tests."], "values": {"sites": {"Au": {"isomer_shift_mm_per_s": null, "quadrupole_splitting_mm_per_s": -5.96, "Vzz_1e21_V_per_m2": -55.5, "asymmetry": 0.28, "Vzz_axis": "towards a neighbouring S"}}}, "structure": {"cell": {"a": 13.787, "b": 5.622, "c": 6.868}, "sites": [["Rb", "4c", 0, 0.2866, 0.25], ["Cd", "4d", 0.25, 0, 0.0903], ["Au", "4e", 0.25, 0.5, 0.3461], ["S", "8f", 0.1343, 0.2019, 0.8418]], "relaxed_in": "r²SCAN+rVV10", "starting_structure": "a measured one from the Crystallography Open Database"}, "ground_state": {"method": "r²SCAN+rVV10", "program": "dft", "energy_above_hull_meV_per_atom": 3, "magnetic_order": "none"}, "notes_on_the_results": {"notes": ["The parameters are for atoms at rest. Velocities are for the γ ray of 77.3 keV. The splitting has the sign of eQVzz, for the ground level's tabulated quadrupole moment Q of +547 mb (Stone, IAEA, INDC(NDS)-0833, 2021).", "At Au the isomer shift comes out as +2.84 mm/s.", "By Löwdin's projections in the DFT code, Au's d orbitals hold 9.69 electrons, and dxy + dx²−y² − (dxz + dyz)/2 − dz² is +0.25, with z along the axis of Vzz. These counts move charge from anions to cations, so they compare only between sites with like neighbours, and to about 0.03 electron. A positive imbalance makes Vzz more positive, but uneven p orbitals, which aren't counted, often outweigh it.", "The isomer shift is against a source in Pt, from the density at the nucleus by a straight line that is fitted to the measured shifts of 12 sites. It misses those by nearly a fifth of their range, so the shift isn't given as a value."]}, "run_times": {"this_property": ["r²SCAN+rVV10 single point with electric field gradients (20 atoms, 80 k-points): 56 s on 4 vCPUs (Intel Xeon).", "r²SCAN+rVV10 single point (20 atoms, 80 k-points): 19 s on 16 vCPUs (AMD EPYC).", "Together these used 8.8 vCPU-minutes."]}}